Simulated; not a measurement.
{"formula": "Y2Mo3O12", "space_group": "Pbcn", "property": "a calculation that gave no result", "of": {"calculation": "a search for hops in a learned potential", "settings": {"ion": "Y", "by": "interstitial"}}, "method": {"name": "a search for hops in a learned potential, for the crystal as relaxed in r²SCAN", "program": "UPET 0.3.1, and the DFT code"}, "notes": ["The remaining notes are on the crystal's structure and ground state.", "A real form can lie above another if it is made at high pressure or temperature. DFT can also misrank two forms, as r²SCAN puts rutile above anatase, and hcp Co above bcc.", "In a wide-gap oxide of Ti, V, Nb, Ta, Mo or W, the gap in r²SCAN is typically 0 to 15% below the measured edge of absorption, by our tests."], "caution": "The crystal's structure or ground state is in some doubt; see the notes after the results.", "structure": {"cell": {"a": 13.981, "b": 10.019, "c": 10.128}, "sites": [["Y", "8d", 0.118, 0.2492, 0.0327], ["Mo", "4c", 0, 0.974, 0.25], ["Mo", "8d", 0.1434, 0.3924, 0.3838], ["O", "8d", 0.0329, 0.3214, 0.4286], ["O", "8d", 0.0606, 0.1273, 0.865], ["O", "8d", 0.0835, 0.0762, 0.1675], ["O", "8d", 0.1395, 0.4338, 0.9111], ["O", "8d", 0.1645, 0.361, 0.215], ["O", "8d", 0.2353, 0.3212, 0.4802]], "relaxed_in": "r²SCAN", "starting_structure": "a calculated one from the Materials Project"}, "ground_state": {"method": "r²SCAN", "program": "dft", "energy_above_hull_meV_per_atom": 8, "magnetic_order": "none"}, "notes_on_the_results": {"notes": ["No barrier is given for interstitial Y, since the search in the learned potential failed to reach the saddle of a hop that may decide the barrier, and a second search, in PET-OMat, gave no sound path either. So DFT had no sound path to calculate. The search ran in the learned potential PET-MAD, in a supercell of 68 atoms that repeats every 10.0 Å, with the crystal's lattice held. The interstitial and its saddles were then relaxed again in a cell of 272 atoms (20.0 Å), whose energies are given. The potential has no notion of charge. The interstitial can rest in several forms. Form A is at (0.28, 0.16, 0.25), with 6 O at 2.26 to 2.44 Å, 1 more O at 2.69 Å and 3 Mo at 3.20 to 3.72 Å (1 atom of O has moved 1.0 Å). Form B, which is 0.36 eV higher, is at (0.33, 0.18, 0.20), with 6 O at 2.23 to 2.54 Å and 2 Mo at 3.12 to 3.28 Å (1 atom of O has moved 1.1 Å). Form C, which is 0.61 eV higher, is at (0.23, 0.06, 0.23), with 6 O at 2.24 to 2.51 Å and 2 Mo at 3.07 to 3.24 Å. Form D, which is 0.27 eV higher, is at (0.00, 0.66, 0.25), with 6 O at 2.21 to 2.42 Å and 3 Mo at 3.12 to 3.64 Å. Form E, which is 0.60 eV higher, is at (0.43, 0.14, 0.18), with 7 O at 2.23 to 2.52 Å and 3 Mo at 3.20 to 3.36 Å. Energies are counted from the interstitial's lowest form. The interstitial's lowest hops are one from form D to form E, of 1.26 Å, with its saddle at 0.70 eV; one from form B to form E, of 1.41 Å, at 0.77 eV in the smaller cell; one from form E to form C, of 6.04 Å, at 0.83 eV in the smaller cell; one from form B to form C, of 3.91 Å, at 0.85 eV in the smaller cell; one from form B to form C, of 6.27 Å, at 1.06 eV (0.85 in the smaller cell). A saddle that is given only for the smaller cell couldn't be followed into the larger. Of 114 candidate hops, 22 were followed to a saddle. As the potential relaxes them, without DFT, the hops that it followed to a saddle cross the crystal along b at 1.06 eV, which is at best an upper limit. That figure doesn't count as a value. Halfway along, and roughly relaxed by the potential in the smaller cell, one hop whose saddle wasn't reached lies at 1.20 eV. The search broke down there, so that is no result. Its band had its highest image at 7.53 eV when given up, which is no result either. The search was then repeated with PET-OMat as the potential. As the potential relaxes them, without DFT, the hops that it followed to a saddle cross the crystal along b at 0.66 eV, which fails a check and may be far off. That figure doesn't count as a value. Halfway along, and roughly relaxed by the potential in the smaller cell, 2 hops whose saddles weren't reached lie at 0.55 eV and 0.64 eV. The search broke down there, so that is no result. Their bands had their highest images at 14.15 eV and 12.24 eV when given up, which is no result either. Every barrier, place, length and energy here, but the perfect crystal's, comes from structures that the learned potential relaxed and DFT didn't. Fixed settings of the search for hops, unless a run says otherwise: BFGS relaxes the defect's forms to 0.015 eV/Å or for 150 steps, whichever comes first. Each hop is first relaxed halfway along, in up to 5 of the roomiest ways past the atoms in between. Only hops that may bear on a barrier, and a few more, get a band, by one of those ways. Another way gets one only if its middle lies below that band's top, so a lower way can be missed. A band starts with 5 to 9 images between its ends, and has springs of 1 eV/Å² and the improved tangent. FIRE moves it to 0.3 eV/Å or for 25 steps, and then, with its top image climbing and looser limits for the others, to 0.04 eV/Å or for 80 steps. A band that passes a resting place is split there. A top image that hasn't settled is then moved on its own, by BFGS. A hop is given up if its ends relax to other places, if over 0.12 eV/Å is left on its top image, or if an atom jumps over 2.2 Å between images. In a larger cell BFGS relaxes each form and saddle to 0.01 eV/Å or for 110 steps, with a saddle kept from moving along its band. Any band still running 120 minutes into the search is stopped, and so is any relaxation at 180 minutes. Within one search, any second potential only recalculates the energies, with no atom moved, and its figures aren't given here.", "The remaining notes are on the crystal's structure and ground state.", "The crystal lies 8 meV per atom above another structure of this formula, one built by analogy with a form of Sm₂Mo₃O₁₂, in space group C2/c."]}, "run_times": {"this_calculation": ["The learned potential PET-MAD, relaxations and nudged elastic bands for an interstitial's hops, then single points of the smaller cell in PET-OMat (69 atoms, at least 22 paths, minima and saddles relaxed again with 273 atoms): 2.2 h on 16 vCPUs (Intel Xeon).", "The learned potential PET-OMat, relaxations and nudged elastic bands for an interstitial's hops, then single points of the smaller cell in PET-MAD (69 atoms, at least 14 paths, minima and saddles relaxed again with 273 atoms): 23 min on 16 vCPUs (AMD EPYC).", "Together these used 41 vCPU-hours."]}}